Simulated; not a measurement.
{"capacitor": "A film of tetragonal (P4mm) PbZr₀.₅Ti₀.₅O₃ (001), 17 cation planes thick, ending in (Zr,Ti)O₂, at the polar bulk's lattice, between Ni(001) electrodes", "model": "It's a periodic stack at 0 K, which starts as one domain with abrupt, coherent interfaces, though the search may move their outermost anions. One slab of the electrode joins the film's top to the next image's bottom, which shorts the capacitor. The cell's area is 31.8 Å², each plane has 2 of the film's cations, and the electrodes are strained onto it. The alloy is one ordered arrangement, with the same composition in every layer, so its gap can differ from a random alloy's. All but three planes at each face of the film move sideways as one, so in its middle the octahedra can't tilt, nor the film polarise in its plane. Each electrode is centred on the fourfold axis of a simple perovskite's cell, and the stack is held to whatever symmetry it has.", "method": "Plane-wave PAW DFT in VASP 6.6.1 at 520 eV, with 8 irreducible k-points, Gaussian smearing of 0.15 eV and collinear spin. For each face the learned potential PET-MAD proposed structures, from the registries that keep a simple perovskite's fourfold axis, at one orientation of the electrode. Where it found several low ones, they were ranked by three DFT steps each, in a film of 9 cation planes whose middle was held as in the bulk. The whole stack's atoms and its third cell vector were then relaxed in r²SCAN+rVV10, with PET-MAD proposing the steps. Every other method is a single point on that structure. A barrier is the distance from the Fermi level to the film's band edge, extrapolated to its outermost cations along the straight line of the electrostatic potential at its middle's atoms, whose slope is the field. In a polar (001) fluorite that line is fitted with a tail from each face, which falls to 31% a plane, so its field is the one that the middle would have without the faces' distortions. r²SCAN+rVV10's edges are those of a crystal that repeats the film's middle, on a Γ-centred mesh and without spin–orbit coupling. Each other method's edges are those, moved by its difference from r²SCAN+rVV10 in the bulk. r²SCAN+rVV10, PBEsol, LDA and RPBE, whose gaps are too small, are each self-consistent in the whole stack. The values with HSE06's edges keep r²SCAN+rVV10's potential and Fermi level in the stack. HSE06's shift of the bulk's edges is calculated with the PAW file Pb_d, and everything else with Pb_d_GW. The polarisation is the Berry phase of the crystal that repeats the middle, and the displacement field adds the electrons' response to the film's field, by PBEsol's optical permittivity. A layer's offset is null where it lacks a fifth or more of the bulk's anions. A contact is a pair within 1.2 times the sum of its covalent radii, and isn't a bond where anions lie between two metals.", "known_errors": "These ideal interfaces miss our marks against measured ones, which are rough, oxidised and full of defects. Our 52 barriers with HSE06's edges are a mean of 0.6 eV (28%) off, counting three that we couldn't calculate as wholly wrong, and their changes between electrodes 0.47 eV (94%), with 71% of signs right. In GaN the Fermi level always came out too near the valence band, by up to 1.2 eV. In our own tests, HSE06 in the whole stack differed from its edges alone by a mean of 0.15 eV, and by up to 0.7 (25%). An electrode twice as thick moved two stacks' barriers by up to 0.07 eV (3%), and Quantum ESPRESSO matched VASP's PBEsol barriers to a mean of 0.01 eV (under 1%). The barriers' changes on switching also miss our mark. Eight are a mean of 0.7 eV (130%) from measured ones, which is worse than guessing no change. SrRuO₃'s screening length on BaTiO₃ is 2.1 and 3.4 times two measured ones. An electrode twice as thick moved two stacks' changes by 0.05 eV (14 and 10%). Faces of nearly the same energy can have very different barriers, and the search can miss a lower one. Between HfO₂, Hf₀.₅Zr₀.₅O₂ and ZrO₂ on one electrode, beyond the usual shift between those films, 30% of the barriers differed by over 0.25 eV (14% of their mean), and the worst by 2.5 eV, which can reverse the change on switching. So such a difference may come from the face that was found, and not from the film or electrode.", "numerical_checks": "The relaxation took 8 DFT points, and left a largest force of 0.012 eV/Å. A finer k-mesh moves PBEsol's barriers by up to 0.053 eV (2.2% of its gap), and the voltage across the film from -1.428 to -1.387 V (by 3%).", "doubts": ["Some of these results are doubtful; see the notes after them."], "the_film's_bulk": {"lattice": "stress-free", "atoms_in_its_cell": 10, "that_cell's_r²SCAN+rVV10_edges_A": [5.64, 5.64, 4.257], "angles_deg": [90.0, 90.0, 90.0], "gaps_eV": {"r²SCAN+rVV10": 2.8, "PBEsol": 2.39, "LDA": 2.34, "RPBE": 2.49, "TASK": 3.41, "HSE06": 3.51}, "the_polar_phase's_r²SCAN+rVV10_polarisation_across_the_film_uC_per_cm2": 84.5, "its_PBEsol_optical_permittivity": 6.25}, "the_electrodes": {"crystal": "fcc Ni", "face": "Ni(001)", "r²SCAN+rVV10_bulk_a_b_c_A": [3.469, 3.469, 3.469], "principal_strains_to_fit_the_film_percent": [2.8, 2.8], "atomic_planes": 6, "atoms_in_its_first_plane": {"Ni": 5}}, "on_switching": {"about": "The downward state is the upward one inverted. Each electrode starts from one registry in both polarities, but this stack has no rotation axis to hold it, so its faces can slide and distort as they relax. The effective screening length is ε₀ times the barrier's change over the displacement field's, and is negative where that bonding outweighs the imperfect screening.", "either_electrode": {"electron_barrier_with_the_polarisation_pointing_away_less_towards_it_eV": {"the_methods_agree_in_sign": "yes", "PBEsol_on_a_finer_k-mesh": 1.39}}}, "polarised_upwards": {"outcome": "It stays polar, with 85% of the bulk's polarisation across its middle.", "between_the_outermost_cation_planes_A": 33.58, "barriers_at_the_bottom_and_top_eV": {"HSE06's edges on r²SCAN+rVV10's line-up": {"for_electrons": [1.78], "for_holes": [1.76, 3.45]}, "r²SCAN+rVV10": {"for_electrons": [1.48, -0.21], "for_holes": [1.35, 3.05]}, "PBEsol": {"for_electrons": [1.24, -0.19], "for_holes": [1.18, 2.61]}, "LDA": {"for_electrons": [1.21, -0.2], "for_holes": [1.15, 2.57]}, "RPBE": {"for_electrons": [1.28, -0.2], "for_holes": [1.24, 2.72]}, "PBEsol_on_a_finer_k-mesh": {"for_electrons": [1.25, -0.14], "for_holes": [1.17, 2.56]}}, "r²SCAN+rVV10_in_the_middle": {"upward_polarisation_of_its_structure_at_no_field_uC_per_cm2": 71.7, "upward_displacement_field_uC_per_cm2": 68.9, "strain_across_the_film_percent": -1.1}, "r²SCAN+rVV10_cation_planes_from_the_bottom": {"height_A": [0.0, 2.23, 4.18, 6.46, 8.38, 10.67, 12.59, 14.88, 16.8, 19.09, 21.01, 23.31, 25.22, 27.51, 29.43, 31.63, 33.58], "cations'_offset_above_their_layer's_anions_A": [0.29, 0.35, 0.3, 0.39, 0.3, 0.39, 0.3, 0.39, 0.3, 0.4, 0.3, 0.39, 0.3, 0.39, 0.3, 0.29, 0.21], "that_offset_in_the_bulk_A": [0.36, 0.48, 0.36, 0.48, 0.36, 0.48, 0.36, 0.48, 0.36, 0.48, 0.36, 0.48, 0.36, 0.48, 0.36, 0.48, 0.36], "states_at_the_Fermi_level_per_eV_and_cation": [0.029, 0.0058, 0.0014, 0.00014, 4.7e-05, 5.7e-06, 2.6e-06, 7.5e-07, 1.6e-06, 4.8e-06, 3.8e-05, 0.00013, 0.0009, 0.0047, 0.13, 0.025, 0.17], "cations'_mean_Bader_charge_e": [2.37, 1.41, 2.46, 1.41, 2.47, 1.4, 2.47, 1.4, 2.47, 1.4, 2.47, 1.4, 2.47, 1.4, 2.46, 1.36, 2.16]}, "r²SCAN+rVV10_interfaces": {"bottom": {"outermost_cations_to_the_electrode's_first_plane_A": 2.26, "that_plane's_buckling_A": 0.53, "outermost_non-metals'_heights_beyond_those_cations_A": {"O": [0.29, 0.29, 0.29, 0.29]}, "contacts_from_the_film_to_the_electrode": [{"pair": "O–Ni", "per_nm2": 12.6, "shortest_and_mean_A": [1.91, 1.91]}, {"pair": "Zr–Ni", "per_nm2": 15.7, "shortest_and_mean_A": [2.6, 3.05]}, {"pair": "Ti–Ni", "per_nm2": 12.6, "shortest_and_mean_A": [2.91, 2.92]}], "Bader_charge_of_the_electrode's_nearer_half_e_per_nm2": 2.31, "outermost_non-metals'_mean_Bader_charges_e": {"O": -1.23}, "mean_moment_in_the_electrode's_first_plane_muB": 0.82, "search": "PET-MAD relaxed 2 structures, and DFT tried 2. In J/m² over the chosen one, as the mean of both polarities, they had 0.00, 0.11 in r²SCAN+rVV10, roughly, and 0.00, 0.09 on PET-MAD."}, "top": {"outermost_cations_to_the_electrode's_first_plane_A": 1.92, "that_plane's_buckling_A": 0.58, "outermost_non-metals'_heights_beyond_those_cations_A": {"O": [-0.21, -0.21, -0.21, -0.21]}, "contacts_from_the_film_to_the_electrode": [{"pair": "O–Ni", "per_nm2": 12.6, "shortest_and_mean_A": [2.05, 2.05]}, {"pair": "Zr–Ni", "per_nm2": 15.7, "shortest_and_mean_A": [2.33, 2.86]}, {"pair": "Ti–Ni", "per_nm2": 12.6, "shortest_and_mean_A": [2.59, 2.6]}], "Bader_charge_of_the_electrode's_nearer_half_e_per_nm2": -0.14, "outermost_non-metals'_mean_Bader_charges_e": {"O": -1.26}, "mean_moment_in_the_electrode's_first_plane_muB": 0.69, "search": "PET-MAD relaxed 2 structures, and DFT tried 2. In J/m² over the chosen one, as the mean of both polarities, they had 0.00, 0.11 in r²SCAN+rVV10, roughly, and 0.00, 0.09 on PET-MAD."}}, "r²SCAN+rVV10_structure": {"formula": "Ti9O52Zr9Pb16Ni30", "cell_A": [[5.64, 0.0, 0.0], [0.0, 5.64, 0.0], [0.564, 1.692, 46.147]], "only_these_atoms_are_printed": "those from 0.7 Å inside the outermost cations' planes to 3.7 Å outside"}}, "notes_on_the_results": {"doubts": ["In this stack, in r²SCAN+rVV10 a band edge at a face is past the Fermi level, so carriers have spilled into the film. "]}, "run_times": ["r²SCAN+rVV10 relaxation of the film's bulk crystal in VASP (10 atoms): 1,257 s on 32 vCPUs (AMD EPYC).", "r²SCAN+rVV10, PBEsol, LDA, RPBE, TASK band edges of the film's bulk crystal in VASP (10 atoms): 85 s on 32 vCPUs (Intel Xeon).", "r²SCAN+rVV10, HSE06 band edges of the film's bulk crystal in VASP (10 atoms): 693 s on 32 vCPUs (Intel Xeon).", "r²SCAN+rVV10 Berry phases and PBEsol optical permittivity of the film's bulk crystal in VASP (10 atoms): 936 s on 32 vCPUs (AMD EPYC).", "r²SCAN+rVV10 relaxation of an electrode's bulk crystal in VASP (4 atoms): 412 s on 16 vCPUs (AMD EPYC).", "search for an interface's structure with the learned potential PET-MAD, 2 runs (66 atoms): 55 to 63 s each on 8 vCPUs (Intel Xeon).", "first relaxation of a capacitor with the learned potential PET-MAD, 3 runs (76 to 116 atoms): 14 to 16 s each on 8 vCPUs (AMD EPYC, Intel Xeon).", "r²SCAN+rVV10 relaxation of a capacitor in VASP, with steps from PET-MAD, 2 runs (76 atoms): 6,714 to 7,425 s each on 32 vCPUs (Intel Xeon).", "r²SCAN+rVV10 relaxation of a capacitor in VASP, with no result as it ran out of memory, 2 runs: 26 to 59 s each on 32 vCPUs (Intel Xeon).", "r²SCAN+rVV10 relaxation of a capacitor in VASP, with steps from PET-MAD, 2 runs (116 atoms): 19,251 to 21,233 s each on 60 vCPUs (AMD EPYC).", "r²SCAN+rVV10 relaxation of a capacitor in VASP, with no result as it stopped with an error: 38 s on 32 vCPUs (Intel Xeon).", "r²SCAN+rVV10 single point of a capacitor in VASP, with no result as it ran out of memory: 19 s on 32 vCPUs (Intel Xeon).", "r²SCAN+rVV10 single point of a capacitor in VASP, with Bader charges by critic2 (116 atoms): 10,258 s on 60 vCPUs (AMD EPYC).", "single points of a capacitor in VASP, with no result as it stopped with an error, 5 runs: 14 to 45 s each on 32 vCPUs (AMD EPYC).", "PBEsol, LDA, RPBE single points of a capacitor in VASP (116 atoms): 11,887 s on 60 vCPUs (Intel Xeon).", "single points of a capacitor in VASP, with no result as it ran out of memory: 33 s on 32 vCPUs (AMD EPYC).", "PBEsol single point of a capacitor in VASP (116 atoms): 7,685 s on 60 vCPUs (Intel Xeon).", "single points of a capacitor in VASP, with no result: 7,562 s on 60 vCPUs (Intel Xeon).", "r²SCAN+rVV10 band edges and Berry phase of a crystal that repeats the film's middle in VASP (10 atoms): 101 s on 32 vCPUs (Intel Xeon)."]}